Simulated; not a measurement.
{"formula": "Li4Y3BiSe8", "space_group": "R-3m", "property": "band gap", "method": {"name": "HSE06, without phonons or spin–orbit coupling, but for the values that name the coupling", "program": "dft", "known_error": "In our tests on 56 compounds of Tl, Pb or Bi, HSE06 without spin–orbit coupling missed the measured gap by 0.5 eV on average, and was usually too wide."}, "notes": ["Whether the gap is direct is left open, since the calculated cell is nearly 4 copies of a smaller one, whose bands it folds together.", "The change that spin–orbit coupling makes to the gap is from HSE06 made self-consistent with it.", "In our tests on 16 gaps under 4 eV, HSE06 with the coupling was 0.2 eV narrower than measured on average, and it can be 1 eV narrower in an ionic crystal."], "values": {"band_gap_eV": 2.61, "gap_type": null, "least_direct_gap_eV": null, "band_gap_with_spin_orbit_eV": 2.13}, "structure": {"cell": {"a": 8.167, "c": 19.551}, "sites": [["Li", "3a", 0, 0, 0], ["Li", "9e", 0.5, 0, 0], ["Y", "9d", 0.5, 0, 0.5], ["Bi", "3b", 0, 0, 0.5], ["Se", "6c", 0, 0, 0.25], ["Se", "18h", 0.1641, 0.8359, 0.0817]], "relaxed_in": "r²SCAN", "starting_structure": "a calculated one from the Alexandria database"}, "ground_state": {"method": "r²SCAN", "program": "dft", "energy_above_hull_meV_per_atom": 4, "band_gap_eV": 2.26, "band_gap_with_spin_orbit_eV": 1.9, "magnetic_order": "none"}, "run_times": {"this_property": ["HSE06 single point with band energies (16 atoms, 3×3×3 k-mesh, bands at 3 k-points): 29 s on 16 vCPUs (Intel Xeon).", "HSE06 single point (16 atoms, 2×2×2 k-mesh): 13 s on 16 vCPUs (Intel Xeon).", "HSE06+SOC single point (16 atoms, 2×2×2 k-mesh): 54 s on 16 vCPUs (Intel Xeon).", "Together these used 26 vCPU-minutes."]}}